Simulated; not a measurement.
{"formula": "Rh2GeAs", "space_group": "Pmn2_1", "property": "Bader charges", "method": {"name": "r²SCAN, with Bader's analysis of the density", "program": "our DFT code", "known_error": "In our tests on over 100 crystals, our DFT code's and VASP's mean charges of an element differed by 0.01 e in the median, and by about 0.3 e at most, in perchlorates, where our DFT code's match a calculation with all the electrons."}, "notes": ["Sites are numbered by element in the order of the structure's list, and are given only where an element's atoms differ by 0.05 e or more.", "A Bader charge is not an oxidation state: in a salt it's usually smaller, and in an alloy it also counts how the atoms share the space.", "Our own script averages the atoms' charges, and gives any maximum of the density on a bond between two like atoms of a non-metal or metalloid to those atoms.", "Electrons between the atoms, as in an electride, count as an atom's unless the density has a maximum there."], "structure": {"cell": {"a": 3.575, "b": 5.554, "c": 6.177}, "sites": [["Rh", "2a", 0, 0.2484, 0], ["Rh", "2a", 0, 0.7533, 0.0989], ["Ge", "2a", 0, 0.5531, 0.7139], ["As", "2a", 0, 0.0645, 0.3772]], "relaxed_in": "r²SCAN", "starting_structure": "a calculated one from the Open Quantum Materials Database"}, "values": {"mean_charges_e": {"Rh": -0.27, "Ge": 0.45, "As": 0.08}, "charges_of_unlike_sites_e": {"Rh1": -0.29, "Rh2": -0.24}, "mean_basin_volumes_Å3": {"Rh": 15.9, "Ge": 13.9, "As": 15.6}}, "ground_state": {"method": "r²SCAN", "program": "our DFT code", "energy_above_hull_meV_per_atom": 0, "magnetic_order": "none"}, "run_times": {"this_property": ["Our DFT code, r²SCAN single point with Bader charges (8 atoms, 672 k-points): 60 s on 4 vCPUs (AMD EPYC)."]}}